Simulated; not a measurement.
{"formula": "Ca2YSnN", "space_group": "P4/mmm", "property": "relaxed structure and formation energy", "method": {"name": "r²SCAN", "program": "dft", "known_error": "On compounds other than oxides and halides in our tests, it missed measured formation enthalpies by 0.06 eV per atom and volumes by 1.6% on average. Its competing phases and elements may have used any of our builds. Put on one zero, their energies agreed within 0.13 meV per atom in nine of ten, but about one magnetic run in fifty ended in another state."}, "notes": ["A learned potential took the relaxation's first steps, and DFT finished it. No distortion of lower symmetry was looked for, except any that an order of spins or orbitals brings, so the crystal may be unstable against one.", "The values with spin–orbit coupling rest on a further run, with no atom moved. All the others leave it out.", "The hull is built from a list of measured and predicted phases of these elements, in the same method. Most of those were relaxed by a learned potential and then loosely by DFT, which in a few left the potential's cell as it was.", "In our tests the cohesive energies of 22 transition metals missed by 0.4 eV per atom on average, and a compound carries its elements' errors in proportion.", "The states at the Fermi level are averaged over about 0.1 eV.", "Our list of phases has no other structure of this formula, so none was compared."], "structure": {"cell": {"a": 4.84, "c": 4.815}, "sites": [["Ca", "2e", 0, 0.5, 0.5], ["Y", "1a", 0, 0, 0], ["Sn", "1c", 0.5, 0.5, 0], ["N", "1b", 0, 0, 0.5]], "relaxed_in": "r²SCAN", "before_relaxation": {"source": "a calculated one from the Alexandria database", "space_group": "P4/mmm", "cell": {"a": 4.862, "c": 4.841}, "sites": [["Ca", "2e", 0, 0.5, 0.5], ["Y", "1a", 0, 0, 0], ["Sn", "1c", 0.5, 0.5, 0], ["N", "1b", 0, 0, 0.5]]}}, "values": {"formation_energy_eV_per_atom": -1.18, "energy_above_hull_meV_per_atom": 64, "cohesive_energy_eV_per_atom": 4.45, "band_gap_eV": 0.0, "states_at_fermi_level_per_eV_per_atom": 0.03, "unenhanced_sommerfeld_coefficient_mJ_per_K2_per_mol_of_atoms": 0.08, "density_g_per_cm3": 4.44, "volume_Å3_per_atom": 22.56, "magnetic_order": "none", "formation_energy_with_spin_orbit_eV_per_atom": -1.18, "band_gap_with_spin_orbit_eV": 0.0, "states_at_fermi_level_with_spin_orbit_per_eV_per_atom": 0.03, "dimensions_of_bonding": 3, "is_polar": false, "nearest_neighbours_Å": {"Y–N": 2.41, "Ca–N": 2.42, "Ca–Sn": 3.41}, "neighbours": {"Ca": "2 N at 2.42 Å (180° apart), 4 Y at 3.41 Å, 4 Sn at 3.41 Å and 4 Ca at 3.42 Å", "Y": "2 N at 2.41 Å (180° apart), 8 Ca at 3.41 Å and 4 Sn at 3.42 Å", "Sn": "8 Ca at 3.41 Å and 4 Y at 3.42 Å [cuboctahedron]", "N": "2 Y at 2.41 Å and 4 Ca at 2.42 Å [NY₂Ca₄ octahedron]"}, "lowest_mixture_of_other_formulas": [{"formula": "Ca2Sn", "space_group": "Pnma", "share_of_atoms": 0.6, "formation_energy_eV_per_atom": -0.766, "structure_is_from": "the Materials Project"}, {"formula": "YN", "space_group": "Fm-3m", "share_of_atoms": 0.4, "formation_energy_eV_per_atom": -1.959, "structure_is_from": "the Materials Project"}], "energy_above_that_mixture_meV_per_atom": 64}, "notes_on_the_results": {"notes": ["The formation energy is relative to fcc Ca, hcp Y (ferromagnetic in r²SCAN, unlike the real metal; the moments lower that metal by about 40 meV per Y atom), grey Sn and N₂ molecules.", "No moments survive from a start with parallel spins.", "It has no gap, as the valence and conduction bands overlap, by at least 0.61 eV.", "With spin–orbit coupling it has no gap, as the valence and conduction bands overlap by at least 0.62 eV. Without it there is none, as they overlap by at least 0.61 eV. The two overlaps come from different k-points, so a change in them needn't all be the coupling's."]}, "run_times": {"relaxation_and_ground_state": ["The learned potential PET-MAD, first guess at the structure, which DFT may not use (5 atoms): 13 s on 4 vCPUs (AMD EPYC).", "r²SCAN single point, 4 runs (5 atoms): from 6 s (250 k-points, light settings) to 9 s (250 k-points, spin-polarised, light settings) on 4 vCPUs (AMD EPYC), summing to 32 s.", "r²SCAN relaxation (5 atoms, 320 k-points, 5 steps): 11 s on 4 vCPUs (AMD EPYC).", "r²SCAN single point with band energies, 3 runs (5 atoms, 392 k-points): from 6 s (bands at 6 k-points) to 11 s (bands at 193 k-points) on 4 vCPUs (AMD EPYC), summing to 25 s.", "r²SCAN single point with band energies (5 atoms, 392 k-points, bands at 596 k-points): 7 s on 16 vCPUs (AMD EPYC).", "r²SCAN single point with density of states (5 atoms, 250 k-points, 2,000-point k-mesh for the density of states): 14 s on 4 vCPUs (AMD EPYC).", "r²SCAN+SOC single point with density of states (5 atoms, 250 k-points, 2,000-point k-mesh for the density of states): 15 s on 16 vCPUs (AMD EPYC).", "r²SCAN+SOC single point with band energies (5 atoms, 250 k-points, bands at 12 k-points): 12 s on 4 vCPUs (AMD EPYC).", "Together these used 13 vCPU-minutes."]}}